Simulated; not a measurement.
{"formula": "La2AuGaAl6", "space_group": "P4mm", "property": "electric field gradients and quadrupole couplings", "method": {"name": "r²SCAN", "program": "dft", "known_error": "In our tests on 74 crystals, 83 quadrupole couplings of various elements lay typically 10% from the measured ones, and within 25% four times in five, though small ones can be far off."}, "notes": ["Spin–orbit coupling is left out, which can move the gradients at and beside Au. In our tests it moved some heavy elements' by next to nothing, and Bi's in Bi₂Se₃ by over half."], "caution": "Some of these results are doubtful; see the notes after them.", "values": {"sites": null}, "structure": {"cell": {"a": 4.352, "c": 10.964}, "sites": [["La", "1a", 0, 0, 0], ["La", "1b", 0.5, 0.5, 0.4956], ["Au", "1a", 0, 0, 0.6219], ["Ga", "1b", 0.5, 0.5, 0.1172], ["Al", "1a", 0, 0, 0.3924], ["Al", "1b", 0.5, 0.5, 0.8889], ["Al", "2c", 0.5, 0, 0.2505], ["Al", "2c", 0.5, 0, 0.7477]], "relaxed_in": "r²SCAN", "starting_structure": "a guess, made by putting other elements into another crystal's structure, and relaxing or resizing it with learned potentials"}, "ground_state": {"method": "r²SCAN", "program": "dft", "energy_above_hull_meV_per_atom": 0, "magnetic_order": "none"}, "notes_on_the_results": {"notes": ["The gradients are for atoms at rest. Vzz is the tensor's principal value of largest size, in 10²¹ V/m², and η its asymmetry. C_Q is the size of eQVzz/h, for ¹⁹⁷Au, which has spin 3/2 and Q = +547 mb (Stone, IAEA, INDC(NDS)-0833, 2021). A site's number counts its element's sites in the structure's order. None is given as a value, since a gradient at Au didn't settle.", "The gradient at Au didn't settle, since its Vzz of about −0.23 changes by 0.16 on a coarser mesh of k-points.", "Vzz at other sites: La1 +4.23, La2 +7.20, Ga −0.06, Al1 −0.45, Al2 +0.04, Al3 −1.99, Al4 +1.70. Vzz at Ga is unsure, since it changes much with the k-points.", "At another element's site that isn't called unsure, a coarser mesh of k-points may change the gradient by up to a quarter, or by 0.04 × 10²¹ V/m² where it is small."]}, "run_times": {"this_property": ["r²SCAN single point with electric field gradients, 2 runs (10 atoms, 800 eV cutoff): 43 s (968 k-points) and 88 s (1,960 k-points) on 16 vCPUs (AMD EPYC)."]}}